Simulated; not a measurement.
{"series": "Scattering at the faces of PtAl (B20), flat and bare", "what_changes": "the face", "about": "These values are gathered from the members' own records, and the series may have further members that aren't given here. A pair of members is compared in the methods that have both. The methods disagree on it if two put it in opposite orders, each by more than any stated margin, and it's otherwise too close to tell if one is within that margin. Signs are counted likewise. A percentage is null where the mean size is within the margin. Agreement between methods doesn't show that they're right.", "quantities": [{"quantity": "drift_lost", "methods_and_checks": ["Plane-wave PAW DFT in the DFT code gave the probabilities with which the face reflects each Bloch state at the Fermi level of a half-infinite crystal into each other one. Boltzmann's equation then gave what that costs a current along the face, with the crystal's own band velocities and one mean free path for all states. Nothing is fitted. Each face is flat, and was relaxed in r²SCAN in its smallest repeat. All methods share those structures. Faces and their endings were chosen by their geometry, and not by their energies. drift_lost is 0 for a face that keeps every electron's velocity along it, and 1 for a diffuse one, and it passes 1 where electrons are turned back. One minus it is the specularity that gives a thick film the same resistivity under Fuchs' boundary condition on this crystal's own Fermi surface. That isn't the one that the free-electron formula would fit, nor the share that keeps its wavevector. The added resistivity times the thickness is for one such face on a film that is much thicker than the mean free path, and doesn't depend on that path. Both are means over the current's directions in the face, unless one is named. A point defect's cross-section is the rise in drift_lost over the flat bare face's, times the area for each defect. The atoms are frozen. Left out are roughness on scales beyond the cell, any conduction by surface states or by a covering layer itself, collisions while an electron lingers at the face, and a thin film's own quantised bands. This method missed its lab check. The main method differed from 14 measured rises in resistivity of thin single-crystal films, of 6 elemental metals, by a factor of 1.8 on average (all too low), with a guessed roughness or cover and the other face diffuse. In the one magnet it was over fourfold too low. It differed from 12 measured effects of covering or roughening a face by a factor of 2.0 on average, and on differences between one metal's covers did hardly better than predicting none. Nearly all of those measurements are from one laboratory. No compound has a firm check. Earlier calculations of scattering at faces missed too. For adsorbates in eight small cells, a cutoff of 570 eV, a thicker slab and a denser self-consistent mesh each moved drift_lost by at most 1.5%, four times the summed k-points by at most 3% (but one bare face's by 7%), and a deeper and finer relaxation by at most 6%. Cells 1.5 times as wide moved it by at most 3% for four rough faces and by +13% for an oxidised one, and raised four lone adsorbates' cross-sections by 0 to 23%. A smearing of 0.2 eV can itself change a face's reflections. Quantum wave packets, in tight-binding models fitted to DFT, were run on wide unrelaxed films 4 to 10 nm thick, with a lifetime of 15 fs. Their rise over the bulk's resistivity was the following multiple of this model's for the same finite film: 1.07 to 1.4 for rough Cu(111) and Cu(100), 1.4 to 1.6 for rough Rh(111), 1.6 to 2.4 for rough Mo(100), 0.8 to 0.9 for flat Cu(111), 1.2 to 1.3 for flat Rh(111), and 1.6 to 1.9 for flat Mo(100). On flat Cu(100) they gave a rise of 2 to 4%, where this model gives under 0.5%."], "members": [{"member": "PtAl(100), ending in Al and Pt that lies 0.92 Å above the next layer, of Al and Pt (cut 1)", "note": "This chiral structure can have topological surface states, whose own conduction is left out, so its thin films may be far less resistive than these values suggest. Its values are averaged over the thermal window at 300 K, and aren't the Fermi level's alone. With one lifetime in place of one path, its drift_lost in r²SCAN is 0.48.", "r²SCAN": 0.416, "PBEsol": 0.409, "LAK": 0.415, "PBEsol+SOC": 0.363}, {"member": "PtAl(110), ending in Al that lies 0.65 Å above the next layer, of Al and Pt", "note": "This chiral structure can have topological surface states, whose own conduction is left out, so its thin films may be far less resistive than these values suggest. Its values are averaged over the thermal window at 300 K, and aren't the Fermi level's alone. With one lifetime in place of one path, its drift_lost in r²SCAN is 0.33.", "r²SCAN": 0.329, "PBEsol": 0.333, "LAK": 0.32, "PBEsol+SOC": 0.381}], "agreement": {"margin": 0.02, "all methods": {"on_each_member's_sign": {"agree": 2, "disagree": 0}, "on_each_pair's_order": {"agree": 0, "disagree": 0, "too_close_to_tell": 1}}, "PBEsol against r²SCAN": {"on_each_member's_sign": {"agree": 2, "disagree": 0}, "on_each_pair's_order": {"agree": 1, "disagree": 0}, "mean_difference": -0.0015, "mean_absolute_difference_as_percent_of_the_mean_size": 1.5, "mean_absolute_difference_in_changes_between_members_as_percent_of_their_mean_size": 12.6}, "LAK against r²SCAN": {"on_each_member's_sign": {"agree": 2, "disagree": 0}, "on_each_pair's_order": {"agree": 1, "disagree": 0}, "mean_difference": -0.005, "mean_absolute_difference_as_percent_of_the_mean_size": 1.3, "mean_absolute_difference_in_changes_between_members_as_percent_of_their_mean_size": 9.2}, "PBEsol+SOC against r²SCAN": {"on_each_member's_sign": {"agree": 2, "disagree": 0}, "on_each_pair's_order": {"agree": 0, "disagree": 0, "too_close_to_tell": 1}, "mean_difference": -0.0005, "mean_absolute_difference_as_percent_of_the_mean_size": 14.1, "mean_absolute_difference_in_changes_between_members_as_percent_of_their_mean_size": 120.7}}}, {"quantity": "one face's added resistivity times the film's thickness, in µΩ cm nm", "methods_and_checks": ["Plane-wave PAW DFT in the DFT code gave the probabilities with which the face reflects each Bloch state at the Fermi level of a half-infinite crystal into each other one. Boltzmann's equation then gave what that costs a current along the face, with the crystal's own band velocities and one mean free path for all states. Nothing is fitted. Each face is flat, and was relaxed in r²SCAN in its smallest repeat. All methods share those structures. Faces and their endings were chosen by their geometry, and not by their energies. drift_lost is 0 for a face that keeps every electron's velocity along it, and 1 for a diffuse one, and it passes 1 where electrons are turned back. One minus it is the specularity that gives a thick film the same resistivity under Fuchs' boundary condition on this crystal's own Fermi surface. That isn't the one that the free-electron formula would fit, nor the share that keeps its wavevector. The added resistivity times the thickness is for one such face on a film that is much thicker than the mean free path, and doesn't depend on that path. Both are means over the current's directions in the face, unless one is named. A point defect's cross-section is the rise in drift_lost over the flat bare face's, times the area for each defect. The atoms are frozen. Left out are roughness on scales beyond the cell, any conduction by surface states or by a covering layer itself, collisions while an electron lingers at the face, and a thin film's own quantised bands. This method missed its lab check. The main method differed from 14 measured rises in resistivity of thin single-crystal films, of 6 elemental metals, by a factor of 1.8 on average (all too low), with a guessed roughness or cover and the other face diffuse. In the one magnet it was over fourfold too low. It differed from 12 measured effects of covering or roughening a face by a factor of 2.0 on average, and on differences between one metal's covers did hardly better than predicting none. Nearly all of those measurements are from one laboratory. No compound has a firm check. Earlier calculations of scattering at faces missed too. For adsorbates in eight small cells, a cutoff of 570 eV, a thicker slab and a denser self-consistent mesh each moved drift_lost by at most 1.5%, four times the summed k-points by at most 3% (but one bare face's by 7%), and a deeper and finer relaxation by at most 6%. Cells 1.5 times as wide moved it by at most 3% for four rough faces and by +13% for an oxidised one, and raised four lone adsorbates' cross-sections by 0 to 23%. A smearing of 0.2 eV can itself change a face's reflections. Quantum wave packets, in tight-binding models fitted to DFT, were run on wide unrelaxed films 4 to 10 nm thick, with a lifetime of 15 fs. Their rise over the bulk's resistivity was the following multiple of this model's for the same finite film: 1.07 to 1.4 for rough Cu(111) and Cu(100), 1.4 to 1.6 for rough Rh(111), 1.6 to 2.4 for rough Mo(100), 0.8 to 0.9 for flat Cu(111), 1.2 to 1.3 for flat Rh(111), and 1.6 to 1.9 for flat Mo(100). On flat Cu(100) they gave a rise of 2 to 4%, where this model gives under 0.5%."], "members": [{"member": "PtAl(100), ending in Al and Pt that lies 0.92 Å above the next layer, of Al and Pt (cut 1)", "note": "This chiral structure can have topological surface states, whose own conduction is left out, so its thin films may be far less resistive than these values suggest. Its values are averaged over the thermal window at 300 K, and aren't the Fermi level's alone. With one lifetime in place of one path, its drift_lost in r²SCAN is 0.48.", "r²SCAN": 30.06, "PBEsol": 28.59, "LAK": 32.19, "PBEsol+SOC": 24.71}, {"member": "PtAl(110), ending in Al that lies 0.65 Å above the next layer, of Al and Pt", "note": "This chiral structure can have topological surface states, whose own conduction is left out, so its thin films may be far less resistive than these values suggest. Its values are averaged over the thermal window at 300 K, and aren't the Fermi level's alone. With one lifetime in place of one path, its drift_lost in r²SCAN is 0.33.", "r²SCAN": 22.02, "PBEsol": 21.69, "LAK": 22.82, "PBEsol+SOC": 27.09}], "agreement": {"margin": 0.3, "all methods": {"on_each_member's_sign": {"agree": 2, "disagree": 0}, "on_each_pair's_order": {"agree": 0, "disagree": 1}}, "PBEsol against r²SCAN": {"on_each_member's_sign": {"agree": 2, "disagree": 0}, "on_each_pair's_order": {"agree": 1, "disagree": 0}, "mean_difference": -0.9, "mean_absolute_difference_as_percent_of_the_mean_size": 3.5, "mean_absolute_difference_in_changes_between_members_as_percent_of_their_mean_size": 14.2}, "LAK against r²SCAN": {"on_each_member's_sign": {"agree": 2, "disagree": 0}, "on_each_pair's_order": {"agree": 1, "disagree": 0}, "mean_difference": 1.46, "mean_absolute_difference_as_percent_of_the_mean_size": 5.6, "mean_absolute_difference_in_changes_between_members_as_percent_of_their_mean_size": 16.5}, "PBEsol+SOC against r²SCAN": {"on_each_member's_sign": {"agree": 2, "disagree": 0}, "on_each_pair's_order": {"agree": 0, "disagree": 1}, "mean_difference": -0.14, "mean_absolute_difference_as_percent_of_the_mean_size": 20.0, "mean_absolute_difference_in_changes_between_members_as_percent_of_their_mean_size": 129.6}}}]}